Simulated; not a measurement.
{"formula": "Ba3Zn8Al3", "space_group": "Immm", "property": "relaxed structure and formation energy", "method": {"name": "r²SCAN", "program": "dft", "known_error": "On alloys and other crystals with few anions or none in our tests, it missed measured formation enthalpies by 0.05 eV per atom and volumes by 1.5% on average. Its competing phases and elements may have used any of our builds. Put on one zero, their energies agreed within 0.13 meV per atom in nine of ten, but about one magnetic run in fifty ended in another state."}, "notes": ["The hull is built from a list of measured and predicted phases of these elements, in the same method. Most of those were relaxed by a learned potential and then loosely by DFT, which in a few left the potential's cell as it was.", "The states at the Fermi level are averaged over about 0.1 eV.", "A label such as Ba1 counts that element's sites, in the structure's order.", "The formation energy is relative to bcc Ba, hcp Zn and fcc Al.", "Our list of phases has no other structure of this formula, so none was compared."], "caution": "Some of these results are doubtful; see the notes after them.", "structure": {"cell": {"a": 4.328, "b": 11.278, "c": 12.905}, "sites": [["Ba", "2a", 0, 0, 0], ["Ba", "4i", 0, 0, 0.2824], ["Zn", "8l", 0, 0.2941, 0.1164], ["Zn", "8l", 0, 0.3059, 0.3218], ["Al", "2d", 0.5, 0, 0.5], ["Al", "4h", 0, 0.1864, 0.5]], "relaxed_in": "r²SCAN", "before_relaxation": {"source": "a guess, made by putting other elements into a known structure and scaling its cell", "space_group": "Immm", "cell": {"a": 4.567, "b": 10.058, "c": 13.654}, "sites": [["Ba", "2a", 0, 0, 0], ["Ba", "4i", 0, 0, 0.3015], ["Zn", "8l", 0, 0.2808, 0.1337], ["Zn", "8l", 0, 0.3626, 0.3355], ["Al", "2d", 0.5, 0, 0.5], ["Al", "4h", 0, 0.201, 0.5]]}}, "values": {"formation_energy_eV_per_atom": -0.198, "energy_above_hull_meV_per_atom": 80, "cohesive_energy_eV_per_atom": 2.25, "band_gap_eV": 0.0, "states_at_fermi_level_per_eV_per_atom": 0.46, "unenhanced_sommerfeld_coefficient_mJ_per_K2_per_mol_of_atoms": 1.08, "density_g_per_cm3": 5.36, "volume_Å3_per_atom": 22.5, "magnetic_order": "none", "dimensions_of_bonding": 3, "is_polar": false, "nearest_neighbours_Å": {"Zn–Zn": 2.57, "Zn–Al": 2.64, "Ba–Zn": 3.36}, "neighbours": {"Ba1": "12 Zn (4 at 3.64 and 8 at 3.84 Å), 4 Ba (2 at 3.64 and 2 at 4.33 Å) and 4 Al at 4.15 Å", "Ba2": "10 Zn (4 at 3.36, 4 at 3.43 and 2 at 3.49 Å), 4 Al (2 at 3.51 and 2 at 3.55 Å) and 1 Ba at 3.64 Å", "Zn1": "4 Zn (2 at 2.57, 1 at 2.65 and 1 at 3.00 Å), 3 Al (2 at 2.64 and 1 at 2.77 Å) and 3 Ba (2 at 3.43 and 1 at 3.64 Å)", "Zn2": "5 Zn (2 at 2.57, 1 at 2.65 and 2 at 3.12 Å), 1 Al at 2.67 Å and 5 Ba (2 at 3.36, 1 at 3.49 and 2 at 3.84 Å)", "Al1": "4 Zn at 2.77 Å, 4 Al at 3.02 Å and 4 Ba at 3.55 Å", "Al2": "6 Zn (4 at 2.64 and 2 at 2.67 Å), 2 Al at 3.02 Å and 2 Ba at 3.51 Å"}, "lowest_mixture_of_other_formulas": [{"formula": "Ba2Zn9Al", "space_group": "C2", "share_of_atoms": 0.742, "formation_energy_eV_per_atom": -0.272, "structure_is_from": "our own calculations"}, {"formula": "Ba7Al10", "space_group": "R-3m", "share_of_atoms": 0.184, "formation_energy_eV_per_atom": -0.299, "structure_is_from": "the Materials Project"}, {"formula": "BaZnAl3", "space_group": "I4mm", "share_of_atoms": 0.073, "formation_energy_eV_per_atom": -0.29, "structure_is_by_analogy": true}], "energy_above_that_mixture_meV_per_atom": 80}, "notes_on_the_results": {"notes": ["DFT reaches this structure both by itself and after a learned potential has taken the relaxation's first steps. No distortion of lower symmetry was looked for, except any that an order of spins or orbitals brings, so the crystal may be unstable against one.", "The crystal's relaxation moved far from the starting structure.", "No lower state came from starting with parallel spins."]}, "run_times": {"relaxation_and_ground_state": ["The learned potential PET-MAD, first guess at the structure, which DFT may not use (14 atoms): 12 s on 4 vCPUs (AMD EPYC).", "r²SCAN single point, 5 runs (14 atoms): from 13 s (96 k-points, light settings) to 26 s (96 k-points, spin-polarised, light settings) on 4 vCPUs (AMD EPYC), summing to 1.8 min.", "r²SCAN single point (14 atoms, 288 k-points): 14 s on 16 vCPUs (AMD EPYC).", "r²SCAN relaxation, 2 runs (14 atoms): 14 s (135 k-points, 6 steps) and 14 s (288 k-points, 4 steps) on 16 vCPUs (AMD EPYC).", "r²SCAN relaxation, 2 runs (14 atoms, 48 k-points): 17 s (3 steps) and 32 s (9 steps) on 4 vCPUs (AMD EPYC).", "r²SCAN single point with band energies (14 atoms, 135 k-points, bands at 126 k-points): 19 s on 16 vCPUs (AMD EPYC).", "Together these used 28 vCPU-minutes."]}}